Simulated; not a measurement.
{"formula": "IrZnGe", "space_group": "P4/nmm", "property": "relaxed structure and formation energy", "method": {"name": "r²SCAN", "program": "our DFT code", "known_error": "On alloys and other crystals with few anions or none in our tests, it missed measured formation enthalpies by 0.05 eV per atom and volumes by 1.5% on average. Its competing phases and elements may have used any of our builds. Put on one zero, their energies agreed within 0.13 meV per atom in nine of ten, but about one magnetic run in fifty ended in another state."}, "notes": ["A learned potential took the relaxation's first steps, and DFT finished it. No distortion of lower symmetry was looked for, except any that an order of spins or orbitals brings, so the crystal may be unstable against one.", "The values with spin–orbit coupling rest on a further run, with no atom moved. All the others leave it out. In our tests on six compounds, our DFT code and VASP differed by 0.01 eV per atom on average in the coupling's effect on the formation energy.", "The hull is built from a list of measured and predicted phases of these elements, in the same method. Most of those were relaxed by a learned potential and then loosely by DFT, which in a few left the potential's cell as it was.", "In our tests the cohesive energies of 22 transition metals missed by 0.4 eV per atom on average, and a compound carries its elements' errors in proportion.", "The states at the Fermi level are averaged over about 0.1 eV.", "The formation energy is relative to fcc Ir, hcp Zn and diamond Ge.", "Our list of phases has no other structure of this formula, so none was compared."], "structure": {"origin_choice": 2, "cell": {"a": 4.101, "c": 5.671}, "sites": [["Ir", "2a", 0.75, 0.25, 0], ["Zn", "2c", 0.25, 0.25, 0.3013], ["Ge", "2c", 0.25, 0.25, 0.7338]], "relaxed_in": "r²SCAN", "before_relaxation": {"source": "a calculated one from the Alexandria database", "space_group": "P4/nmm", "origin_choice": 2, "cell": {"a": 4.137, "c": 5.75}, "sites": [["Ir", "2a", 0.75, 0.25, 0], ["Zn", "2c", 0.25, 0.25, 0.3016], ["Ge", "2c", 0.25, 0.25, 0.7341]]}}, "values": {"formation_energy_eV_per_atom": -0.254, "energy_above_hull_meV_per_atom": 57, "cohesive_energy_eV_per_atom": 4.41, "band_gap_eV": 0.0, "states_at_fermi_level_per_eV_per_atom": 0.3, "unenhanced_sommerfeld_coefficient_mJ_per_K2_per_mol_of_atoms": 0.71, "density_g_per_cm3": 11.5, "volume_Å3_per_atom": 15.89, "magnetic_order": "none", "formation_energy_with_spin_orbit_eV_per_atom": -0.236, "band_gap_with_spin_orbit_eV": 0.0, "states_at_fermi_level_with_spin_orbit_per_eV_per_atom": 0.29, "dimensions_of_bonding": 3, "is_polar": false, "nearest_neighbours_Å": {"Zn–Ge": 2.45, "Ir–Ge": 2.55}, "neighbours": {"Ir": "4 Ge at 2.55 Å, 4 Zn at 2.67 Å and 4 Ir at 2.90 Å [distorted cuboctahedron]", "Zn": "5 Ge (1 at 2.45 and 4 at 2.91 Å) and 4 Ir at 2.67 Å", "Ge": "5 Zn (1 at 2.45 and 4 at 2.91 Å) and 4 Ir at 2.55 Å"}, "shortest_distances_of_other_pairs_Å": {"Zn–Zn": 3.67, "Ge–Ge": 3.93}, "lowest_mixture_of_other_formulas": [{"formula": "IrZn2Ge", "space_group": "P6_3/mmc", "share_of_atoms": 0.473, "formation_energy_eV_per_atom": -0.276, "structure_is_from": "Alexandria"}, {"formula": "Ir4Ge5", "space_group": "P-4c2", "share_of_atoms": 0.387, "formation_energy_eV_per_atom": -0.355, "structure_is_from": "the Materials Project"}, {"formula": "Ir4Zn9", "space_group": "I4/mmm", "share_of_atoms": 0.14, "formation_energy_eV_per_atom": -0.305, "structure_is_from": "our own calculations"}], "energy_above_that_mixture_meV_per_atom": 57}, "notes_on_the_results": {"notes": ["No lower state came from starting with parallel spins."]}, "run_times": {"relaxation_and_ground_state": ["The learned potential PET-MAD, first guess at the structure, which DFT may not use (6 atoms): 13 s on 4 vCPUs (AMD EPYC).", "Our DFT code, r²SCAN single point, 5 runs (6 atoms): from 6 s (360 k-points, light settings) to 12 s (864 k-points) on 4 vCPUs (AMD EPYC), summing to 48 s.", "Our DFT code, r²SCAN relaxation (6 atoms, 392 k-points, 6 steps): 13 s on 4 vCPUs (AMD EPYC).", "Our DFT code, r²SCAN relaxation (6 atoms, 864 k-points, 5 steps): 8 s on 16 vCPUs (AMD EPYC).", "Our DFT code, r²SCAN single point with band energies (6 atoms, 490 k-points, bands at 205 k-points): 13 s on 4 vCPUs (AMD EPYC).", "Our DFT code, r²SCAN single point with density of states (6 atoms, 245 k-points, 1,960-point k-mesh for the density of states): 10 s on 4 vCPUs (AMD EPYC).", "Our DFT code, r²SCAN+SOC single point with density of states (6 atoms, 245 k-points, 1,960-point k-mesh for the density of states): 8 s on 16 vCPUs (AMD EPYC).", "Together these used 11 vCPU-minutes."]}}